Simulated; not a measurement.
{"formula": "Mg3MnS4", "space_group": "P2/c", "property": "band gap", "method": {"name": "HSE06, without phonons or spin–orbit coupling", "program": "dft", "known_error": "In our tests on eight chalcogenides of divalent manganese, HSE06 missed the measured gap by 0.3 eV on average, and was about 1 eV too narrow in the one oxide."}, "notes": ["Whether the gap is direct is judged in the zone of the magnetic cell, which is twice as large as the crystal's primitive cell and folds its bands.", "Excitations within a partly filled d shell can absorb light far below this gap.", "The remaining notes are on the crystal's structure and ground state.", "r²SCAN can choose the wrong magnetic order, or give one to a crystal that really has none."], "structure": {"cell": {"a": 6.371, "b": 7.359, "c": 6.372, "beta": 109.46}, "sites": [["Mg", "2e", 0, 0.1249, 0.25], ["Mg", "2e", 0, 0.6254, 0.25], ["Mg", "2f", 0.5, 0.3746, 0.25], ["Mn", "2f", 0.5, 0.8741, 0.25], ["S", "4g", 0.2502, 0.3751, 0.4999], ["S", "4g", 0.2503, 0.1247, 0.0001]], "relaxed_in": "r²SCAN", "starting_structure": "a calculated one from the Alexandria database"}, "values": {"band_gap_eV": 3.46, "gap_type": "indirect", "least_direct_gap_eV": 3.63}, "ground_state": {"method": "r²SCAN", "program": "dft", "energy_above_hull_meV_per_atom": 19, "band_gap_eV": 2.71, "magnetic_order": "antiferromagnetic"}, "run_times": {"this_property": ["HSE06 single point with band energies (32 atoms, 18 k-points, bands at 6 k-points, spin-polarised): 75 s on 32 vCPUs (AMD EPYC)."]}}